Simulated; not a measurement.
{"formula": "C3H6NO5PZn", "space_group": "P2_1/c", "property": "spin–orbit splittings at the band edges", "method": {"name": "r²SCAN with spin–orbit coupling", "program": "dft", "known_error": "In our tests on 11 semiconductors with no atom heavier than tellurium, r²SCAN's split-off energies were typically 5% under the measured ones (in Carrier and Wei, arXiv:cond-mat/0403409), while its gaps are usually too narrow, and its spin splittings have had only one test against measurement (Sakano et al., arXiv:1205.3005)."}, "notes": ["The bands, and so the gap, were made self-consistent with spin–orbit coupling, with no atom moved.", "The crystal has an inversion, which with time reversal keeps every level twofold, so no band's spins are split.", "Coordinates of k are in the reciprocal axes of the conventional cell.", "The remaining notes are on the crystal's structure and ground state.", "The gap in r²SCAN+rVV10 is typically 20 to 30% too narrow, by our tests."], "values": {"r²SCAN_gap_without_the_coupling_eV": 5.29, "r²SCAN_gap_with_the_coupling_eV": 5.29, "valence_top_at": "zone-boundary point k = (0.5, 0, 0)", "conduction_bottom_at": "zone-boundary point k = (0.5, 0, 0)", "valence_spin_splitting_meV": 0, "valence_spin_splitting_coefficient_α_eV_Å": 0, "conduction_spin_splitting_meV": 0, "conduction_spin_splitting_coefficient_α_eV_Å": 0}, "structure": {"cell": {"a": 8.161, "b": 9.777, "c": 8.71, "beta": 108.97}, "sites": [["N", "4e", 0.192, 0.0482, 0.4317], ["H", "4e", 0.1233, 0.5311, 0.6186], ["H", "4e", 0.1063, 0.5328, 0.8933], ["H", "4e", 0.1516, 0.1048, 0.513], ["H", "4e", 0.2237, 0.1085, 0.0554], ["H", "4e", 0.3098, 0.2049, 0.3395], ["H", "4e", 0.3104, 0.0062, 0.4948], ["Zn", "4e", 0.346, 0.6864, 0.3577], ["C", "4e", 0.0319, 0.2125, 0.2215], ["C", "4e", 0.2015, 0.1339, 0.2933], ["C", "4e", 0.2285, 0.0438, 0.1595], ["P", "4e", 0.4342, 0.5464, 0.7207], ["O", "4e", 0.0328, 0.1831, 0.6397], ["O", "4e", 0.0978, 0.6594, 0.2519], ["O", "4e", 0.4415, 0.6341, 0.5801], ["O", "4e", 0.4232, 0.5608, 0.2254], ["O", "4e", 0.4401, 0.6323, 0.8697]], "relaxed_in": "r²SCAN+rVV10", "starting_structure": "a measured one from the Crystallography Open Database"}, "ground_state": {"method": "r²SCAN+rVV10", "program": "dft", "energy_above_hull_meV_per_atom": 133, "magnetic_order": "none"}, "notes_on_the_results": {"notes": ["Without the coupling, neither edge is a threefold level that lies clear of the other bands, so no split-off energy is given."]}, "run_times": {"this_property": ["r²SCAN single point, 2 runs (68 atoms): 11 s (16 k-points) and 22 s (60 k-points) on 16 vCPUs (AMD EPYC).", "r²SCAN single point with band energies, 2 runs (68 atoms, 16 k-points): 20 s (bands at 25 k-points) and 38 s (bands at 69 k-points) on 16 vCPUs (AMD EPYC).", "r²SCAN+SOC single point with band energies (68 atoms, 16 k-points, with a search for the band edges over many further k-points): 47 s on 16 vCPUs (AMD EPYC).", "Together these used 37 vCPU-minutes."]}}